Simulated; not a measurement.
{"formula": "MgGeS3", "space_group": "P2_1/c", "property": "band gap", "method": {"name": "HSE06, without phonons or spin–orbit coupling, but for the values that name the coupling", "program": "dft", "known_error": "In our tests on 150 semiconductors to which it gave 1 to 4 eV, HSE06 missed the measured gap by 0.3 eV on average, and was up to about 1 eV too narrow in ionic ones."}, "values": {"band_gap_eV": 3.56, "gap_type": "direct", "valence_top_at": "Γ", "conduction_bottom_at": "Γ", "least_direct_gap_eV": 3.56, "band_gap_with_spin_orbit_eV": 3.56}, "structure": {"cell": {"a": 8.543, "b": 8.462, "c": 6.748, "beta": 94.49}, "sites": [["Mg", "4e", 0.0215, 0.0746, 0.2241], ["Ge", "4e", 0.304, 0.6955, 0.4908], ["S", "4e", 0.082, 0.664, 0.9496], ["S", "4e", 0.2145, 0.0494, 0.9683], ["S", "4e", 0.4642, 0.751, 0.7555]], "relaxed_in": "r²SCAN+rVV10", "starting_structure": "a calculated one from the Open Quantum Materials Database"}, "ground_state": {"method": "r²SCAN+rVV10", "program": "dft", "energy_above_hull_meV_per_atom": 83, "band_gap_eV": 2.8, "magnetic_order": "none"}, "notes_on_the_results": {"notes": ["Spin–orbit coupling doesn't change the gap in r²SCAN on this structure, and so is taken not to change HSE06's."]}, "run_times": {"this_property": ["HSE06 single point with band energies (20 atoms, 24 k-points, bands at 5 k-points): 29 s on 32 vCPUs (AMD EPYC).", "r²SCAN single point (20 atoms, 24 k-points): 13 s on 4 vCPUs (AMD EPYC).", "r²SCAN single point (20 atoms, 90 k-points): 13 s on 16 vCPUs (AMD EPYC).", "r²SCAN single point with band energies (20 atoms, 24 k-points, bands at 64 k-points): 16 s on 16 vCPUs (AMD EPYC).", "r²SCAN single point with band energies (20 atoms, 24 k-points, bands at 11 k-points): 23 s on 4 vCPUs (AMD EPYC).", "r²SCAN+SOC single point with band energies (20 atoms, 24 k-points, with a search for the band edges over many further k-points): 26 s on 16 vCPUs (AMD EPYC).", "Together these used 33 vCPU-minutes.", "Of these, the runs added for a study of the band edges with spin–orbit coupling (methods run: r²SCAN, r²SCAN+SOC) used 17 vCPU-minutes.", "A calculation may also rest on runs that weren't added for it."]}}